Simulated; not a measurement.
{"property": "binding energies and charge levels of a defect pair", "host": "α-quartz SiO₂", "formula": "SiO2", "space_group": "P3_221", "defect": "C on a site of O next to an interstitial Na", "symbol": "C_O–Na_i", "method": "The defects' values and the gaps are calculated by DFT, and not measured. The main ones are the hybrid HSE06's, with PBE0's and r²SCAN's beside them where those were obtained. The program is the DFT code, a plane-wave PAW code, at 420 eV, with one mean-value k-point in each supercell. In every functional the cell is held at r²SCAN's lattice, and the host's sites and the distances between them are r²SCAN's. At each charge r²SCAN relaxed many starts in the small cell (sites, bonds made or broken, spins and random moves), and the best of those in the main cell. HSE06 then relaxed the best few at the charges that might be stable, with further starts where a carrier might settle on one atom. PBE0, whose gap is wider, relaxed HSE06's lowest states again. Charged cells have Kumagai and Oba's correction (Phys. Rev. B 89, 195205), by our own code, with the static permittivity. Band edges are the perfect crystal's in the same functional, a hybrid's from a coarse mesh plus r²SCAN's change to a fine one, and they aren't shifted to the measured gap. As a check of the size, r²SCAN's lowest structures were relaxed again in the large cell. There is no spin–orbit coupling, dispersion term or vibrational energy. Each run's spin is collinear and fixed. Open shells with no net spin were tried only on dangling bonds in a covalent crystal, or where some moments had turned over by themselves. Holes on separate anions were mostly tried only with parallel spins, so their net spin is undecided.", "known_error": "Against 60 measured levels of pairs, most of them in Si and none a deep one in an oxide, this method's HSE06 missed by 0.09 eV on average and by at most 0.42, so close levels or spins may be in the wrong order, and 14 of the 60 came out metastable or at or beyond a band's edge. Against 18 measured binding energies HSE06 missed by 0.21 eV on average and by at most 0.74, nearly always binding too strongly. Other functionals' values weren't checked against measurements. Levels in wide-gap oxides and nitrides are probably less sure, since they move with the share of exact exchange. The large cell moved about 95% of r²SCAN's levels and bindings by 0.09 eV or less, though it tends to move a layered host's further. Searching 61 defects again, with three times the random moves, found a lower state in HSE06 for 5 of them, by 0.2 to 0.5 eV, and at 7 of 183 stable charges.", "definitions": "The two parts are nearest neighbours of their kinds of site, and an interstitial lies beside its partner or on an atom beside it. A binding energy is the separate parts' energy less the pair's, so it's positive where they attract. At a fixed charge the parts share it in the cheapest way that their counted states allow, which may leave a hole (h⁺) or an electron (e⁻) to the crystal. At a given Fermi level each has its own stable charge, and electrons come and go at that level. A neutral defect is the lowest of its neutral state and its charged ones with their carriers given to the crystal, at the band's edge or self-trapped. Each charge has the lowest sites, shape and spin that were found for it, so a level may join states on unlike sites. Levels are thermodynamic. Stable charges, structures and unlabelled values are HSE06's. A level at or just beyond an edge is of a localised state, and may lie inside the real gap, above all where HSE06's is too narrow. Another functional's values are for the same charges, from its own valence band, and may lie outside its own gap. They're left out where no such state was obtained in it, or its lowest isn't counted. A state isn't counted if a carrier has over 30% of its weight spread on the far half of the atoms, so shallow, hydrogen-like levels are missing, and such a donor or acceptor shows as charged across the gap. Nor is one in which the host breaks down at an extreme charge, by joining its anions with more holes than the parts bring or by further atoms leaving their sites, though most that have a milder charge's shape do count, as do most pairs with v_O at +2. Such states weren't searched in full. A state's energy is its cell's less the perfect cell's, with its electrons exchanged at the valence band's top and no reservoir for its atoms. Its nearest atoms are in Å from its middle. An atom's moment is the spin in its share of the cell, which can be a neighbour's dangling bond's. A small v is a vacancy.", "notes_with_values_in_HSE06_unless_they_name_another_method": ["Some of these results are doubtful; see the notes after them."], "band_gap_eV": {"HSE06": 7.78, "PBE0": 8.55, "r2SCAN": 6.6}, "binding_energies": {"at_fixed_charge": [{"reaction": "C_O(+2) + Na_i(+1) → C_O–Na_i(+3)", "doubt": "Undecided, since in HSE06 it would move by +0.8 eV with the rearranged states that aren't counted.", "binding_eV": {"HSE06": -1.6, "PBE0": -1.61, "r2SCAN": -1.58, "r2SCAN_in_the_large_cell": -1.75}}, {"reaction": "C_O(+1) + Na_i(+1) → C_O–Na_i(+2)", "binding_eV": {"HSE06": -0.27, "PBE0": -0.27, "r2SCAN": -0.22, "r2SCAN_in_the_large_cell": -0.51}}, {"reaction": "C_O(0) + Na_i(+1) → C_O–Na_i(+1)", "binding_eV": {"HSE06": -0.06, "PBE0": -0.06, "r2SCAN": -0.07, "r2SCAN_in_the_large_cell": -0.12}}, {"reaction": "C_O(-1) + Na_i(+1) → C_O–Na_i(0)", "binding_eV": {"HSE06": 1.54, "PBE0": 1.54, "r2SCAN": 1.52, "r2SCAN_in_the_large_cell": 1.6}}, {"reaction": "C_O(-2) + Na_i(+1) → C_O–Na_i(-1)", "binding_eV": {"HSE06": 2.88, "PBE0": 2.88, "r2SCAN": 2.89, "r2SCAN_in_the_large_cell": 2.93}}], "by_fermi_level_in_HSE06": [{"fermi_level": "the valence band's top", "reaction": "C_O(+2) + Na_i(+1) → C_O–Na_i(+3)", "doubt": "Undecided, since in HSE06 it would move by -0.9 eV with the rearranged states that aren't counted.", "binding_eV": {"HSE06": -1.6}}, {"fermi_level": "mid-gap", "reaction": "C_O(0) + Na_i(+1) + e⁻ → C_O–Na_i(0)", "binding_eV": {"HSE06": 0.33}}, {"fermi_level": "the conduction band's bottom", "reaction": "C_O(-2) + Na_i(-1) → C_O–Na_i(-1) + 2 e⁻", "binding_eV": {"HSE06": 0.87}}], "between_neutral_defects_in_HSE06": {"binding_eV": {"HSE06": 3.83}, "with_their_carriers_in_the_crystal": []}}, "stable_charges_in_HSE06": [3, 2, 1, 0, -1], "charge_transition_levels": [{"transition": "(+3/+2)", "above_valence_band_eV": {"HSE06": 0.9, "PBE0": 1.29, "r2SCAN": -0.03, "r2SCAN_in_the_large_cell": 0.08}, "below_conduction_band_in_HSE06_eV": 6.89}, {"transition": "(+2/+1)", "above_valence_band_eV": {"HSE06": 1.48, "PBE0": 1.87, "r2SCAN": 0.5, "r2SCAN_in_the_large_cell": 0.29}, "below_conduction_band_in_HSE06_eV": 6.3}, {"transition": "(+1/0)", "above_valence_band_eV": {"HSE06": 3.5, "PBE0": 3.9, "r2SCAN": 2.64, "r2SCAN_in_the_large_cell": 2.52}, "below_conduction_band_in_HSE06_eV": 4.28}, {"transition": "(0/-1)", "above_valence_band_eV": {"HSE06": 4.34, "PBE0": 4.74, "r2SCAN": 3.52, "r2SCAN_in_the_large_cell": 3.51}, "below_conduction_band_in_HSE06_eV": 3.45}], "parts_alone": {"C_O": {"stable_charges_in_HSE06": [2, 0, -1, -2], "charge_transition_levels": [{"transition": "(+2/0)", "above_valence_band_eV": {"HSE06": 1.96, "PBE0": 2.35, "r2SCAN": 0.99, "r2SCAN_in_the_large_cell": 1.0}, "below_conduction_band_in_HSE06_eV": 5.82}, {"transition": "(0/-1)", "above_valence_band_eV": {"HSE06": 5.11, "PBE0": 5.51, "r2SCAN": 4.23, "r2SCAN_in_the_large_cell": 4.25}, "below_conduction_band_in_HSE06_eV": 2.68}, {"transition": "(-1/-2)", "above_valence_band_eV": {"HSE06": 5.67, "PBE0": 6.07, "r2SCAN": 4.89, "r2SCAN_in_the_large_cell": 4.83}, "below_conduction_band_in_HSE06_eV": 2.11}], "levels_of_metastable_charges_between": [{"transition": "(+2/+1)", "above_valence_band_eV": {"HSE06": 2.23, "PBE0": 2.62, "r2SCAN": 1.33, "r2SCAN_in_the_large_cell": 1.32}, "below_conduction_band_in_HSE06_eV": 5.55}, {"transition": "(+1/0)", "above_valence_band_eV": {"HSE06": 1.69, "PBE0": 2.08, "r2SCAN": 0.66, "r2SCAN_in_the_large_cell": 0.67}, "below_conduction_band_in_HSE06_eV": 6.1}]}, "Na_i": {"stable_charges_in_HSE06": [1, -1], "charge_transition_levels": [{"transition": "(+1/-1)", "above_valence_band_eV": {"HSE06": 6.78, "PBE0": 7.18, "r2SCAN": 5.89, "r2SCAN_in_the_large_cell": 5.88}, "below_conduction_band_in_HSE06_eV": 1.0}], "levels_of_metastable_charges_between": [{"transition": "(+1/0)", "above_valence_band_eV": {"HSE06": 7.39, "r2SCAN": 6.42}, "below_conduction_band_in_HSE06_eV": 0.39}, {"transition": "(0/-1)", "above_valence_band_eV": {"HSE06": 6.17, "r2SCAN": 5.37}, "below_conduction_band_in_HSE06_eV": 1.62}]}}, "states": [{"method": "HSE06", "charge": 3, "stable_for_fermi_levels_eV": [0.0, 0.9], "net_spin_μB": 0, "structure": "One O lies between the sites, with 1 C at 1.27 Å and 1 Si at 1.83 Å. One Na lies between the sites, with 5 O at 2.20 to 2.48 Å and 1 Si at 2.84 Å. One C lies between the sites, with 1 O at 1.27 Å and 2 Si at 1.96 to 1.98 Å. A 2-fold site of O is empty, 2.40 Å from the O, 1.72 Å from the Na and 1.17 Å from the C. A 2-fold site of O is empty, 1.04 Å from the O, 5.08 Å from the Na and 2.25 Å from the C. The two empty sites are 3.40 Å apart.", "energy_eV": {"HSE06": -1171.682}, "of_which_Kumagai_Oba_correction_eV": 3.265, "nearest_atoms": ["O -1.11 -0.43 0.60", "Na 2.45 0.97 -0.74", "C -0.09 -0.18 -0.11", "Si -0.83 -1.40 2.12", "Si -0.47 1.03 -1.63", "Si 1.31 -1.46 0.36", "O 4.20 2.25 -1.07", "Si -4.07 -1.08 -0.13", "O 0.87 1.60 -2.36", "O 0.53 -2.10 1.61"]}, {"method": "HSE06", "charge": 2, "stable_for_fermi_levels_eV": [0.9, 1.48], "net_spin_μB": 1, "structure": "One Na lies between the sites, with 5 O at 2.21 to 2.52 Å. One C lies between the sites, with 1 O at 1.49 Å and 2 Si at 1.91 Å. A 2-fold site of O is empty, 1.66 Å from the Na and 1.48 Å from the C. Those two atoms are 3.13 Å apart. Its largest moments, in μB, are 0.80 on C.", "energy_eV": {"HSE06": -1170.784}, "of_which_Kumagai_Oba_correction_eV": 1.568, "nearest_atoms": ["Na 1.47 0.57 -0.26", "C -1.38 -0.61 0.30", "O -2.58 -1.00 1.07", "Si 0.04 -1.78 0.81", "Si -1.58 0.62 -1.15", "O -0.15 1.19 -1.78", "O 3.30 1.78 -0.48", "O -0.69 -2.46 2.08"], "next_state_found": {"method": "HSE06", "higher_by_eV": {"HSE06": 1.14}, "net_spin_μB": 1, "structure": "One Na lies between the sites, with 5 O at 2.18 to 2.50 Å, 1 C at 2.47 Å and 1 Si at 2.81 Å. One C lies 0.76 Å from a 2-fold site of O, with 2 Si at 1.87 to 1.89 Å, 1 O at 2.43 Å and 1 Na at 2.47 Å. Those two atoms are 2.47 Å apart. Its largest moments, in μB, are 0.85 on C."}}, {"method": "HSE06", "charge": 1, "stable_for_fermi_levels_eV": [1.48, 3.5], "net_spin_μB": 2, "structure": "One Na lies between the sites, with 5 O at 2.18 to 2.58 Å, 1 C at 2.34 Å and 1 Si at 2.80 Å. One C lies 0.59 Å from a 2-fold site of O, with 2 Si at 1.81 Å and 1 Na at 2.34 Å. Those two atoms are 2.34 Å apart. Its largest moments, in μB, are 1.63 on C.", "energy_eV": {"HSE06": -1169.301}, "of_which_Kumagai_Oba_correction_eV": 0.448, "nearest_atoms": ["Na 1.05 0.44 -0.25", "C -1.05 -0.44 0.25", "Si -1.81 0.54 -1.08", "Si -0.20 -1.86 0.98", "O 2.84 1.68 -0.38"], "next_state_found": {"method": "HSE06", "higher_by_eV": {"HSE06": 1.23}, "net_spin_μB": 0, "structure": "One Na lies between the sites, with 5 O at 2.27 to 2.88 Å, 1 C at 2.77 Å and 1 Si at 2.86 Å. One C lies between the sites, with 1 O at 1.68 Å and 2 Si at 1.81 Å. A 2-fold site of O is empty, 1.48 Å from the Na and 1.33 Å from the C. Those two atoms are 2.77 Å apart."}}, {"method": "HSE06", "charge": 0, "stable_for_fermi_levels_eV": [3.5, 4.34], "net_spin_μB": 1, "structure": "One Si lies between the sites, with 3 O at 1.60 to 1.65 Å and 1 C at 1.85 Å. One C lies 0.37 Å from a 2-fold site of O, with 3 Si at 1.82 to 1.85 Å. One Na lies between the sites, with 4 O at 2.06 to 2.34 Å. A 4-fold site of Si is empty, 1.40 Å from the Si, 3.25 Å from the C and 2.16 Å from the Na. Its largest moments, in μB, are 0.81 on C.", "energy_eV": {"HSE06": -1165.8}, "of_which_Kumagai_Oba_correction_eV": 0, "nearest_atoms": ["Si 0.33 -0.63 -0.22", "C -0.03 -1.94 -1.47", "Na -0.75 2.18 0.96", "O -0.09 -1.20 1.22", "O 1.85 -0.13 -0.21", "O -0.63 0.64 -0.64", "O 0.72 1.37 2.15", "Si 0.47 -3.64 -1.01", "Si -1.07 -1.55 -2.91", "O -2.64 3.33 1.35"], "next_state_found": {"method": "HSE06", "higher_by_eV": {"HSE06": 0.14}, "net_spin_μB": 1, "structure": "One Na lies between the sites, with 5 O at 2.19 to 2.60 Å, 1 C at 2.38 Å and 2 Si at 2.79 to 2.82 Å. One C lies on a 2-fold site of O, with 2 Si at 1.75 to 1.76 Å and 1 Na at 2.38 Å. Those two atoms are 2.38 Å apart. Its largest moments, in μB, are 0.80 on C."}}, {"method": "HSE06", "charge": -1, "stable_for_fermi_levels_eV": [4.34, 7.78], "net_spin_μB": 0, "structure": "One Si lies between the sites, with 3 O at 1.62 to 1.66 Å and 1 C at 1.76 Å. One C lies 0.34 Å from a 2-fold site of O, with 3 Si at 1.75 to 1.76 Å. One Na lies between the sites, with 7 O at 2.14 to 2.78 Å and 1 Si at 2.75 Å. A 4-fold site of Si is empty, 1.52 Å from the Si, 3.28 Å from the C and 2.01 Å from the Na.", "energy_eV": {"HSE06": -1161.462}, "of_which_Kumagai_Oba_correction_eV": 0.257, "nearest_atoms": ["Si 0.03 -0.74 -0.04", "C -0.32 -1.97 -1.25", "Na 0.10 2.31 0.33", "O -0.22 -1.20 1.50", "O 1.52 -0.05 0.05", "O -0.92 0.58 -0.38", "Si 0.16 -3.60 -0.82", "Si -1.29 -1.56 -2.65", "O 0.11 1.61 2.36"], "next_state_found": {"method": "HSE06", "higher_by_eV": {"HSE06": 0.03}, "net_spin_μB": 0, "structure": "One Si lies between the sites, with 3 O at 1.63 to 1.68 Å and 1 C at 1.76 Å. One C lies 0.36 Å from a 2-fold site of O, with 3 Si at 1.75 to 1.76 Å. One Na lies between the sites, with 7 O at 2.04 to 2.77 Å. A 4-fold site of Si is empty, 1.51 Å from the Si, 3.26 Å from the C and 2.02 Å from the Na."}}], "search": {"charges_tried": [-3, -2, -1, 0, 1, 2, 3, 4, 5], "r2SCAN_relaxations_in_the_small_cell": 614, "r2SCAN_relaxations_in_the_main_cell": 55, "HSE06_relaxations": 19}, "host_crystal": {"lattice": "relaxed in r²SCAN", "primitive_cell_Å": ["4.9208 0.0000 0.0000", "-2.4604 4.2615 0.0000", "0.0000 0.0000 5.4165"], "atoms_Å": ["Si 2.3079 0.0000 3.6110", "Si -1.1539 1.9987 1.8055", "Si 1.3064 2.2628 0.0000", "O -1.0889 3.1153 2.9720", "O 0.3069 1.7608 1.1665", "O 0.7820 3.6469 4.7775", "O 3.2424 0.6146 2.4444", "O 1.3715 1.1462 4.2499", "O 2.7673 2.5007 0.6389"], "static_permittivity_in_r2SCAN_xx_yy_zz": [4.4, 4.4, 4.6], "supercells": {"small": {"atoms": 72, "nearest_image_Å": 10.1}, "main": {"atoms": 144, "nearest_image_Å": 13, "matrix": [[-2, 1, 0], [-2, -3, 0], [2, 1, 2]], "k_point": [0.23, -0.23, -0.25]}, "large": {"atoms": 288, "nearest_image_Å": 16.9}}}, "notes_on_the_results": {"notes_with_values_in_HSE06_unless_they_name_another_method": ["C_O–Na_i(+3) has a charge correction of 3.3 eV, so its energy is less sure.", "C_O–Na_i(+3) fits a point charge poorly, so its correction may be off by 0.2 eV, by a rough estimate.", "C_O–Na_i(+2) moves, in r²SCAN, by +0.31 eV in the large cell, so its energy isn't converged with the size.", "C_O–Na_i(+1) was, in r²SCAN, 0.16 eV lower with its parts further apart, which isn't counted.", "C_O–Na_i(+3) has a state in which atoms of the host have joined or left their sites, which isn't counted, whether the host or a guest holds the further holes. It would lie under the less positive charges for a Fermi level below 1.58 eV. The state that is given lies 0.77 eV above it.", "C_O–Na_i(+4) has a state in which atoms of the host have joined or left their sites, which isn't counted, whether the host or a guest holds the further holes. It would lie under the less positive charges for a Fermi level below 0.99 eV.", "C_O–Na_i(+5) has a state in which atoms of the host have joined or left their sites, which isn't counted, whether the host or a guest holds the further holes. It would lie under the less positive charges for a Fermi level below 0.80 eV.", "C_O(+3) has a state in which atoms of the host have joined or left their sites, which isn't counted, whether the host or a guest holds the further holes. It would lie under the less positive charges for a Fermi level below 0.35 eV.", "C_O(+4) has a state in which atoms of the host have joined or left their sites, which isn't counted, whether the host or a guest holds the further holes. It would lie under the less positive charges for a Fermi level below 1.23 eV.", "Na_i(-1) has more of the host's atoms off their sites than at +1, so its further carriers may be held by the rearranged host as much as by the defect."]}, "run_times": ["search of many r²SCAN relaxations, four at a time, in the small cell, 13 runs (72 to 73 atoms): 800 to 1,592 s each on 16 vCPUs (AMD EPYC).", "r²SCAN relaxation, in the main cell, 56 runs: 29 to 294 s each on 8 vCPUs (AMD EPYC).", "HSE06 band edges, in the primitive cell (9 atoms): 14 s on 32 vCPUs (AMD EPYC).", "r²SCAN band edges, in the primitive cell, 2 runs (9 atoms): 5 to 16 s each on 32 vCPUs (AMD EPYC).", "HSE06 relaxation, in the main cell, 20 runs: 5 to 20 s each on one H100.", "r²SCAN relaxation, in the large cell: 27 s on 32 vCPUs (AMD EPYC).", "r²SCAN relaxation, in the large cell, 5 runs: 5 to 8 s each on one H100.", "PBE0 relaxation, in the main cell, 6 runs: 5 to 7 s each on one H100.", "PBE0 band edges, in the primitive cell (9 atoms): 12 s on 32 vCPUs (AMD EPYC)."]}